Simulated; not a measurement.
{"series": "O K edges: oxygen vacancies in amorphous InGaZnO₄ (cooled at 3 K/ps)", "what_changes": "the site", "about": "These values are gathered from the members' own records, and the series may have further members that aren't given here. A pair of members is compared in the methods that have both. The methods disagree on it if two put it in opposite orders, each by more than any stated margin, and it's otherwise too close to tell if one is within that margin. Signs are counted likewise. A percentage is null where the mean size is within the margin. Agreement between methods doesn't show that they're right.", "quantities": [{"quantity": "the edge of the most changed O within 4 Å at charge 0, in eV", "methods_and_checks": ["Plane-wave PAW DFT in VASP 6.6.1, with the potentials In_d, Ga_d_GW, Zn, O and H, at 450 eV, in a periodic amorphous cell of about 72 metal atoms, made self-consistent at the one k-point (¼, ¼, ¼). Each run begins with a rough one in PBEsol, which in a charged cell gives a BRMIX warning, as it starts from neutral atoms. Every run is a single point at a structure that r²SCAN relaxed in our DFT code, in a cell that a learned potential had quenched. A defect's structure is a minimum from a search about one site. It needn't be the lowest there, nor its charge the stable one. The cell has one defect for about 100 O, and a uniform background cancels any charge. Its O are matched to the perfect film's by the least movement, which also names any vacant site, and a distance from the defect is from the nearest of that site and its H. The O K edge is the absorption of X-rays by one O's 1s electron, in the dipole approximation, as the mean of three polarisations. The cell is made self-consistent, without spin, with a whole 1s electron or half of one taken from that O and from the cell, in the meta-GGA r²SCAN or LAK. With that density held, the empty levels are found at four special k-points. A line's energy is its level, plus the cost in total energy of the whole hole in the same functional, plus one constant for each method, which puts crystalline ZnO's highest peak at 537.6 eV, the median of seven published spectra, which span 1.1 eV. Lines are Gaussians, 1 eV wide at half height, and there are no vibrations or excitations of a second electron. Everything is for 528 to 548 eV. The edge is where the cross-section first reaches 0.25 Mb, the mean energy is weighted by it, and a peak is a maximum that stands out by 3% of the highest. An initial-state shift is the depth of r²SCAN's 1s level with no hole, less the mean in the perfect cell. For that, the levels of the half of the atoms that lie furthest from the defect are aligned with the perfect cell's. The O is the hydroxyl's, or at a vacancy the one within 4 Å whose level the vacancy changes most, up or down. It's compared with the O at the same site of the perfect film. A film's spectrum would be the mean over all its O. In, Ga and Zn count as bonded to O within 2.65, 2.35 and 2.5 Å, and to H within 2.45, 2.2 and 2.25, and H to O within 1.3. At three sites in r²SCAN with a whole hole, a 3×3×3 mesh in place of the four k-points changed the cross-section by 1% on average, and moved the edge and peaks by at most 0.1 eV, though a faint peak can come or go. No larger cell was tried, and no second code has repeated a spectrum. Six measured peaks of crystalline β-Ga₂O₃, In₂O₃ and Mg(OH)₂ were compared with our nearest ones. On the scale that we had fixed beforehand, from the highest peaks of ZnO and MgO, r²SCAN's with a whole hole were 1.0 eV off on average, or 30% of the peaks' spacing, which misses our bar of 15%. That matched different peaks of MgO, so after seeing the spectra we set the scale here on ZnO alone. On it the miss is 0.5 eV (15%) with a whole hole in either functional, which is no fresh test. Half a hole does as well on the oxides, but gives no separate first peak in the hydroxide. The heights weren't checked, and we found no measured spectrum of a film like these or of a defect."], "members": [{"member": "cell 1, site 100, O 138 (InGaZn)", "r²SCAN, whole hole": 531.45, "r²SCAN, half a hole": 531.2, "LAK, whole hole": 531.35}, {"note": "Its form leaves a lasting rearrangement of the film.", "r²SCAN, whole hole": 532.45, "LAK, whole hole": 532.37}, {"r²SCAN, half a hole": 531.05, "LAK, whole hole": 531.12}, {"member": "cell 2, site 106, O 123 (InGaZn)", "r²SCAN, whole hole": 531.8, "r²SCAN, half a hole": 531.67}, {"member": "cell 2, site 154, O 85 (InGaZn)", "r²SCAN, whole hole": 531.91, "r²SCAN, half a hole": 531.79}, {"member": "cell 2, site 90, O 77 (In3Ga)", "r²SCAN, whole hole": 531.8, "LAK, whole hole": 531.81}, {"member": "cell 2, site 92, O 142 (InGa2)", "r²SCAN, whole hole": 531.77, "r²SCAN, half a hole": 531.53, "LAK, whole hole": 531.76}, {"note": "Its form leaves a lasting rearrangement of the film."}, {"member": "cell 3, site 115, O 130 (Ga3)", "r²SCAN, whole hole": 532.43, "r²SCAN, half a hole": 532.91, "LAK, whole hole": 532.46}, {"member": "cell 3, site 85, O 85 (Ga2Zn2)", "r²SCAN, whole hole": 532.45, "r²SCAN, half a hole": 532.27, "LAK, whole hole": 532.41}, {"member": "cell 4, site 108, O 166 (Ga2Zn2)", "r²SCAN, whole hole": 533.02, "r²SCAN, half a hole": 532.88, "LAK, whole hole": 532.97}, {"member": "cell 4, site 151, O 129 (In3)", "r²SCAN, whole hole": 531.04, "r²SCAN, half a hole": 530.83, "LAK, whole hole": 531.0}, {"r²SCAN, half a hole": 532.15}, {"member": "cell 4, site 98, O 130 (Ga2Zn2)", "r²SCAN, half a hole": 532.07, "LAK, whole hole": 532.19}, {"note": "Its form leaves a lasting rearrangement of the film."}, {"member": "cell 5, site 127, O 108 (InGaZn)", "r²SCAN, whole hole": 532.0, "r²SCAN, half a hole": 531.75, "LAK, whole hole": 531.98}, {"member": "cell 5, site 91, O 145 (GaZn2)", "note": "Its form is shallow in r²SCAN, and may ionise in a larger cell.", "r²SCAN, whole hole": 531.66, "r²SCAN, half a hole": 531.57, "LAK, whole hole": 531.49}, {"member": "cell 6, site 148, O 113 (InGa2)", "r²SCAN, whole hole": 532.06, "r²SCAN, half a hole": 531.96, "LAK, whole hole": 531.99}, {"member": "cell 6, site 88, O 76 (InZn3)", "r²SCAN, whole hole": 531.94, "LAK, whole hole": 531.83}, {"r²SCAN, whole hole": 532.21, "r²SCAN, half a hole": 532.2, "LAK, whole hole": 532.13}, {"r²SCAN, whole hole": 531.83, "r²SCAN, half a hole": 531.62, "LAK, whole hole": 531.76}, {"note": "Its form is shallow in r²SCAN, and may ionise in a larger cell.", "r²SCAN, half a hole": 531.19, "LAK, whole hole": 531.37}, {"member": "cell 7, site 75, O 147 (In3Zn)", "r²SCAN, half a hole": 530.87, "LAK, whole hole": 531.06}, {"member": "cell 7, site 81, O 164 (In3)", "r²SCAN, whole hole": 531.04, "r²SCAN, half a hole": 530.92, "LAK, whole hole": 531.1}, {"r²SCAN, whole hole": 532.24, "r²SCAN, half a hole": 532.03, "LAK, whole hole": 532.2}, {"member": "cell 8, site 166, O 130 (In2Ga2)", "r²SCAN, whole hole": 531.98, "r²SCAN, half a hole": 531.66, "LAK, whole hole": 531.94}, {"member": "cell 8, site 93, O 107 (GaZn2)", "r²SCAN, whole hole": 531.96, "r²SCAN, half a hole": 531.84, "LAK, whole hole": 531.88}]}, {"quantity": "the mean energy of the most changed O within 4 Å at charge 0, in eV", "methods_and_checks": ["Plane-wave PAW DFT in VASP 6.6.1, with the potentials In_d, Ga_d_GW, Zn, O and H, at 450 eV, in a periodic amorphous cell of about 72 metal atoms, made self-consistent at the one k-point (¼, ¼, ¼). Each run begins with a rough one in PBEsol, which in a charged cell gives a BRMIX warning, as it starts from neutral atoms. Every run is a single point at a structure that r²SCAN relaxed in our DFT code, in a cell that a learned potential had quenched. A defect's structure is a minimum from a search about one site. It needn't be the lowest there, nor its charge the stable one. The cell has one defect for about 100 O, and a uniform background cancels any charge. Its O are matched to the perfect film's by the least movement, which also names any vacant site, and a distance from the defect is from the nearest of that site and its H. The O K edge is the absorption of X-rays by one O's 1s electron, in the dipole approximation, as the mean of three polarisations. The cell is made self-consistent, without spin, with a whole 1s electron or half of one taken from that O and from the cell, in the meta-GGA r²SCAN or LAK. With that density held, the empty levels are found at four special k-points. A line's energy is its level, plus the cost in total energy of the whole hole in the same functional, plus one constant for each method, which puts crystalline ZnO's highest peak at 537.6 eV, the median of seven published spectra, which span 1.1 eV. Lines are Gaussians, 1 eV wide at half height, and there are no vibrations or excitations of a second electron. Everything is for 528 to 548 eV. The edge is where the cross-section first reaches 0.25 Mb, the mean energy is weighted by it, and a peak is a maximum that stands out by 3% of the highest. An initial-state shift is the depth of r²SCAN's 1s level with no hole, less the mean in the perfect cell. For that, the levels of the half of the atoms that lie furthest from the defect are aligned with the perfect cell's. The O is the hydroxyl's, or at a vacancy the one within 4 Å whose level the vacancy changes most, up or down. It's compared with the O at the same site of the perfect film. A film's spectrum would be the mean over all its O. In, Ga and Zn count as bonded to O within 2.65, 2.35 and 2.5 Å, and to H within 2.45, 2.2 and 2.25, and H to O within 1.3. At three sites in r²SCAN with a whole hole, a 3×3×3 mesh in place of the four k-points changed the cross-section by 1% on average, and moved the edge and peaks by at most 0.1 eV, though a faint peak can come or go. No larger cell was tried, and no second code has repeated a spectrum. Six measured peaks of crystalline β-Ga₂O₃, In₂O₃ and Mg(OH)₂ were compared with our nearest ones. On the scale that we had fixed beforehand, from the highest peaks of ZnO and MgO, r²SCAN's with a whole hole were 1.0 eV off on average, or 30% of the peaks' spacing, which misses our bar of 15%. That matched different peaks of MgO, so after seeing the spectra we set the scale here on ZnO alone. On it the miss is 0.5 eV (15%) with a whole hole in either functional, which is no fresh test. Half a hole does as well on the oxides, but gives no separate first peak in the hydroxide. The heights weren't checked, and we found no measured spectrum of a film like these or of a defect."], "members": [{"member": "cell 1, site 100, O 138 (InGaZn)", "LAK, whole hole": 538.43}, {"note": "Its form leaves a lasting rearrangement of the film.", "r²SCAN, half a hole": 538.81, "LAK, whole hole": 538.49}, {"r²SCAN, whole hole": 538.33, "r²SCAN, half a hole": 538.44, "LAK, whole hole": 538.28}, {"member": "cell 2, site 106, O 123 (InGaZn)", "r²SCAN, whole hole": 538.67, "r²SCAN, half a hole": 538.85}, {"member": "cell 2, site 154, O 85 (InGaZn)", "r²SCAN, whole hole": 538.5, "r²SCAN, half a hole": 538.73, "LAK, whole hole": 538.49}, {"member": "cell 2, site 90, O 77 (In3Ga)", "r²SCAN, whole hole": 538.12, "r²SCAN, half a hole": 538.35}, {"member": "cell 2, site 92, O 142 (InGa2)", "r²SCAN, whole hole": 539.08, "r²SCAN, half a hole": 539.35}, {"note": "Its form leaves a lasting rearrangement of the film."}, {"member": "cell 3, site 115, O 130 (Ga3)", "r²SCAN, whole hole": 538.9, "r²SCAN, half a hole": 539.28, "LAK, whole hole": 538.87}, {"member": "cell 3, site 85, O 85 (Ga2Zn2)", "r²SCAN, whole hole": 538.27, "r²SCAN, half a hole": 538.53}, {"member": "cell 4, site 108, O 166 (Ga2Zn2)", "LAK, whole hole": 538.32}, {"member": "cell 4, site 151, O 129 (In3)", "r²SCAN, whole hole": 537.95, "r²SCAN, half a hole": 537.94, "LAK, whole hole": 537.94}, {"r²SCAN, whole hole": 538.77, "r²SCAN, half a hole": 539.08, "LAK, whole hole": 538.77}, {"member": "cell 4, site 98, O 130 (Ga2Zn2)", "r²SCAN, half a hole": 538.87, "LAK, whole hole": 538.48}, {"note": "Its form leaves a lasting rearrangement of the film."}, {"member": "cell 5, site 127, O 108 (InGaZn)", "r²SCAN, whole hole": 538.37, "r²SCAN, half a hole": 538.68}, {"member": "cell 5, site 91, O 145 (GaZn2)", "note": "Its form is shallow in r²SCAN, and may ionise in a larger cell.", "r²SCAN, half a hole": 538.88, "LAK, whole hole": 538.54}, {"member": "cell 6, site 148, O 113 (InGa2)", "r²SCAN, whole hole": 538.91, "r²SCAN, half a hole": 539.12, "LAK, whole hole": 538.9}, {"member": "cell 6, site 88, O 76 (InZn3)", "r²SCAN, whole hole": 538.75, "r²SCAN, half a hole": 538.91, "LAK, whole hole": 538.69}, {"r²SCAN, whole hole": 538.75, "r²SCAN, half a hole": 539.06}, {"r²SCAN, whole hole": 538.66, "r²SCAN, half a hole": 538.85}, {"note": "Its form is shallow in r²SCAN, and may ionise in a larger cell.", "r²SCAN, whole hole": 538.54, "r²SCAN, half a hole": 538.69, "LAK, whole hole": 538.54}, {"member": "cell 7, site 75, O 147 (In3Zn)", "r²SCAN, whole hole": 538.17, "r²SCAN, half a hole": 538.19}, {"member": "cell 7, site 81, O 164 (In3)", "r²SCAN, whole hole": 538.04, "LAK, whole hole": 538.01}, {"r²SCAN, whole hole": 538.47, "LAK, whole hole": 538.45}, {"member": "cell 8, site 166, O 130 (In2Ga2)", "r²SCAN, whole hole": 538.59, "r²SCAN, half a hole": 538.83, "LAK, whole hole": 538.6}, {"member": "cell 8, site 93, O 107 (GaZn2)", "r²SCAN, whole hole": 538.75}]}, {"quantity": "the change from the perfect film in the edge of the most changed O within 4 Å at charge 0, in eV", "methods_and_checks": ["Plane-wave PAW DFT in VASP 6.6.1, with the potentials In_d, Ga_d_GW, Zn, O and H, at 450 eV, in a periodic amorphous cell of about 72 metal atoms, made self-consistent at the one k-point (¼, ¼, ¼). Each run begins with a rough one in PBEsol, which in a charged cell gives a BRMIX warning, as it starts from neutral atoms. Every run is a single point at a structure that r²SCAN relaxed in our DFT code, in a cell that a learned potential had quenched. A defect's structure is a minimum from a search about one site. It needn't be the lowest there, nor its charge the stable one. The cell has one defect for about 100 O, and a uniform background cancels any charge. Its O are matched to the perfect film's by the least movement, which also names any vacant site, and a distance from the defect is from the nearest of that site and its H. The O K edge is the absorption of X-rays by one O's 1s electron, in the dipole approximation, as the mean of three polarisations. The cell is made self-consistent, without spin, with a whole 1s electron or half of one taken from that O and from the cell, in the meta-GGA r²SCAN or LAK. With that density held, the empty levels are found at four special k-points. A line's energy is its level, plus the cost in total energy of the whole hole in the same functional, plus one constant for each method, which puts crystalline ZnO's highest peak at 537.6 eV, the median of seven published spectra, which span 1.1 eV. Lines are Gaussians, 1 eV wide at half height, and there are no vibrations or excitations of a second electron. Everything is for 528 to 548 eV. The edge is where the cross-section first reaches 0.25 Mb, the mean energy is weighted by it, and a peak is a maximum that stands out by 3% of the highest. An initial-state shift is the depth of r²SCAN's 1s level with no hole, less the mean in the perfect cell. For that, the levels of the half of the atoms that lie furthest from the defect are aligned with the perfect cell's. The O is the hydroxyl's, or at a vacancy the one within 4 Å whose level the vacancy changes most, up or down. It's compared with the O at the same site of the perfect film. A film's spectrum would be the mean over all its O. In, Ga and Zn count as bonded to O within 2.65, 2.35 and 2.5 Å, and to H within 2.45, 2.2 and 2.25, and H to O within 1.3. At three sites in r²SCAN with a whole hole, a 3×3×3 mesh in place of the four k-points changed the cross-section by 1% on average, and moved the edge and peaks by at most 0.1 eV, though a faint peak can come or go. No larger cell was tried, and no second code has repeated a spectrum. Six measured peaks of crystalline β-Ga₂O₃, In₂O₃ and Mg(OH)₂ were compared with our nearest ones. On the scale that we had fixed beforehand, from the highest peaks of ZnO and MgO, r²SCAN's with a whole hole were 1.0 eV off on average, or 30% of the peaks' spacing, which misses our bar of 15%. That matched different peaks of MgO, so after seeing the spectra we set the scale here on ZnO alone. On it the miss is 0.5 eV (15%) with a whole hole in either functional, which is no fresh test. Half a hole does as well on the oxides, but gives no separate first peak in the hydroxide. The heights weren't checked, and we found no measured spectrum of a film like these or of a defect."], "members": [{"member": "cell 1, site 100, O 138 (InGaZn)", "r²SCAN, whole hole": -0.36, "r²SCAN, half a hole": -0.57, "LAK, whole hole": -0.33}, {"note": "Its form leaves a lasting rearrangement of the film.", "r²SCAN, whole hole": 0.2, "r²SCAN, half a hole": 0.13, "LAK, whole hole": 0.15}, {"r²SCAN, whole hole": -0.44, "r²SCAN, half a hole": -0.46, "LAK, whole hole": -0.49}, {"member": "cell 2, site 106, O 123 (InGaZn)", "r²SCAN, whole hole": -0.22, "r²SCAN, half a hole": -0.34, "LAK, whole hole": -0.25}, {"member": "cell 2, site 154, O 85 (InGaZn)", "r²SCAN, whole hole": -0.22}, {"member": "cell 2, site 90, O 77 (In3Ga)", "r²SCAN, whole hole": -0.18, "r²SCAN, half a hole": -0.14, "LAK, whole hole": -0.15}, {"member": "cell 2, site 92, O 142 (InGa2)", "r²SCAN, whole hole": -0.72, "r²SCAN, half a hole": -0.92, "LAK, whole hole": -0.65}, {"note": "Its form leaves a lasting rearrangement of the film.", "r²SCAN, whole hole": -0.1, "r²SCAN, half a hole": -0.09, "LAK, whole hole": -0.14}, {"member": "cell 3, site 115, O 130 (Ga3)", "r²SCAN, whole hole": -0.36, "r²SCAN, half a hole": 0.13, "LAK, whole hole": -0.27}, {"r²SCAN, whole hole": -0.67, "r²SCAN, half a hole": -1.02, "LAK, whole hole": -0.8}, {"member": "cell 3, site 85, O 85 (Ga2Zn2)", "r²SCAN, whole hole": -0.03, "LAK, whole hole": -0.03}, {"member": "cell 4, site 108, O 166 (Ga2Zn2)", "r²SCAN, whole hole": 0.02, "r²SCAN, half a hole": -0.36, "LAK, whole hole": -0.01}, {"member": "cell 4, site 151, O 129 (In3)", "r²SCAN, whole hole": -0.6, "r²SCAN, half a hole": -0.65, "LAK, whole hole": -0.59}, {"r²SCAN, whole hole": -0.35, "r²SCAN, half a hole": -0.36, "LAK, whole hole": -0.36}, {"member": "cell 4, site 98, O 130 (Ga2Zn2)", "r²SCAN, whole hole": -0.58, "r²SCAN, half a hole": -0.93, "LAK, whole hole": -0.63}, {"note": "Its form leaves a lasting rearrangement of the film.", "r²SCAN, half a hole": 0.14}, {"member": "cell 5, site 127, O 108 (InGaZn)", "r²SCAN, whole hole": -0.25, "r²SCAN, half a hole": -0.39}, {"member": "cell 5, site 91, O 145 (GaZn2)", "note": "Its form is shallow in r²SCAN, and may ionise in a larger cell.", "r²SCAN, whole hole": -0.31, "r²SCAN, half a hole": -0.19, "LAK, whole hole": -0.41}, {"r²SCAN, whole hole": -0.35, "r²SCAN, half a hole": -0.51}, {"member": "cell 6, site 148, O 113 (InGa2)", "r²SCAN, half a hole": -0.59, "LAK, whole hole": -0.45}, {"member": "cell 6, site 88, O 76 (InZn3)", "r²SCAN, whole hole": -0.25, "r²SCAN, half a hole": -0.45, "LAK, whole hole": -0.22}, {"r²SCAN, whole hole": -0.31, "r²SCAN, half a hole": -0.35, "LAK, whole hole": -0.31}, {"r²SCAN, half a hole": -0.27, "LAK, whole hole": -0.19}, {"note": "Its form is shallow in r²SCAN, and may ionise in a larger cell.", "r²SCAN, whole hole": -0.32, "r²SCAN, half a hole": -0.34, "LAK, whole hole": -0.33}, {"member": "cell 7, site 75, O 147 (In3Zn)", "r²SCAN, whole hole": -0.67, "LAK, whole hole": -0.7}, {"member": "cell 7, site 81, O 164 (In3)", "r²SCAN, whole hole": -1.2, "r²SCAN, half a hole": -1.18, "LAK, whole hole": -1.11}, {"r²SCAN, whole hole": -0.33, "r²SCAN, half a hole": -0.46, "LAK, whole hole": -0.33}, {"r²SCAN, whole hole": -0.7, "r²SCAN, half a hole": -0.63, "LAK, whole hole": -0.76}, {"member": "cell 8, site 166, O 130 (In2Ga2)", "r²SCAN, whole hole": -0.63, "LAK, whole hole": -0.63}, {"member": "cell 8, site 93, O 107 (GaZn2)", "r²SCAN, whole hole": -0.11, "r²SCAN, half a hole": -0.27, "LAK, whole hole": -0.09}]}, {"quantity": "the change from the perfect film in the mean energy of the most changed O within 4 Å at charge 0, in eV", "methods_and_checks": ["Plane-wave PAW DFT in VASP 6.6.1, with the potentials In_d, Ga_d_GW, Zn, O and H, at 450 eV, in a periodic amorphous cell of about 72 metal atoms, made self-consistent at the one k-point (¼, ¼, ¼). Each run begins with a rough one in PBEsol, which in a charged cell gives a BRMIX warning, as it starts from neutral atoms. Every run is a single point at a structure that r²SCAN relaxed in our DFT code, in a cell that a learned potential had quenched. A defect's structure is a minimum from a search about one site. It needn't be the lowest there, nor its charge the stable one. The cell has one defect for about 100 O, and a uniform background cancels any charge. Its O are matched to the perfect film's by the least movement, which also names any vacant site, and a distance from the defect is from the nearest of that site and its H. The O K edge is the absorption of X-rays by one O's 1s electron, in the dipole approximation, as the mean of three polarisations. The cell is made self-consistent, without spin, with a whole 1s electron or half of one taken from that O and from the cell, in the meta-GGA r²SCAN or LAK. With that density held, the empty levels are found at four special k-points. A line's energy is its level, plus the cost in total energy of the whole hole in the same functional, plus one constant for each method, which puts crystalline ZnO's highest peak at 537.6 eV, the median of seven published spectra, which span 1.1 eV. Lines are Gaussians, 1 eV wide at half height, and there are no vibrations or excitations of a second electron. Everything is for 528 to 548 eV. The edge is where the cross-section first reaches 0.25 Mb, the mean energy is weighted by it, and a peak is a maximum that stands out by 3% of the highest. An initial-state shift is the depth of r²SCAN's 1s level with no hole, less the mean in the perfect cell. For that, the levels of the half of the atoms that lie furthest from the defect are aligned with the perfect cell's. The O is the hydroxyl's, or at a vacancy the one within 4 Å whose level the vacancy changes most, up or down. It's compared with the O at the same site of the perfect film. A film's spectrum would be the mean over all its O. In, Ga and Zn count as bonded to O within 2.65, 2.35 and 2.5 Å, and to H within 2.45, 2.2 and 2.25, and H to O within 1.3. At three sites in r²SCAN with a whole hole, a 3×3×3 mesh in place of the four k-points changed the cross-section by 1% on average, and moved the edge and peaks by at most 0.1 eV, though a faint peak can come or go. No larger cell was tried, and no second code has repeated a spectrum. Six measured peaks of crystalline β-Ga₂O₃, In₂O₃ and Mg(OH)₂ were compared with our nearest ones. On the scale that we had fixed beforehand, from the highest peaks of ZnO and MgO, r²SCAN's with a whole hole were 1.0 eV off on average, or 30% of the peaks' spacing, which misses our bar of 15%. That matched different peaks of MgO, so after seeing the spectra we set the scale here on ZnO alone. On it the miss is 0.5 eV (15%) with a whole hole in either functional, which is no fresh test. Half a hole does as well on the oxides, but gives no separate first peak in the hydroxide. The heights weren't checked, and we found no measured spectrum of a film like these or of a defect."], "members": [{"member": "cell 1, site 100, O 138 (InGaZn)", "LAK, whole hole": -0.18}, {"note": "Its form leaves a lasting rearrangement of the film.", "r²SCAN, whole hole": -0.16, "r²SCAN, half a hole": -0.1, "LAK, whole hole": -0.13}, {"r²SCAN, whole hole": -0.12, "LAK, whole hole": -0.13}, {"r²SCAN, whole hole": 0.3, "r²SCAN, half a hole": 0.09}, {"member": "cell 2, site 106, O 123 (InGaZn)", "r²SCAN, whole hole": -0.05, "r²SCAN, half a hole": -0.12, "LAK, whole hole": -0.06}, {"member": "cell 2, site 154, O 85 (InGaZn)", "r²SCAN, whole hole": 0.01, "r²SCAN, half a hole": -0.06, "LAK, whole hole": 0.01}, {"member": "cell 2, site 90, O 77 (In3Ga)", "r²SCAN, whole hole": 0.06, "r²SCAN, half a hole": 0.02, "LAK, whole hole": 0.08}, {"member": "cell 2, site 92, O 142 (InGa2)", "r²SCAN, whole hole": 0.19, "r²SCAN, half a hole": 0.07}, {"note": "Its form leaves a lasting rearrangement of the film.", "r²SCAN, whole hole": -0.27, "LAK, whole hole": -0.3}, {"member": "cell 3, site 115, O 130 (Ga3)", "r²SCAN, whole hole": 0.39, "r²SCAN, half a hole": 0.33}, {"r²SCAN, whole hole": -0.39, "r²SCAN, half a hole": -0.64, "LAK, whole hole": -0.4}, {"member": "cell 3, site 85, O 85 (Ga2Zn2)", "r²SCAN, whole hole": -0.39, "r²SCAN, half a hole": -0.48, "LAK, whole hole": -0.41}, {"member": "cell 4, site 108, O 166 (Ga2Zn2)", "r²SCAN, whole hole": -0.01, "r²SCAN, half a hole": -0.08, "LAK, whole hole": 0.0}, {"member": "cell 4, site 151, O 129 (In3)", "r²SCAN, whole hole": -0.24, "r²SCAN, half a hole": -0.34, "LAK, whole hole": -0.22}, {"r²SCAN, whole hole": 0.16, "r²SCAN, half a hole": 0.11, "LAK, whole hole": 0.16}, {"member": "cell 4, site 98, O 130 (Ga2Zn2)", "r²SCAN, whole hole": -0.38, "r²SCAN, half a hole": -0.53, "LAK, whole hole": -0.4}, {"note": "Its form leaves a lasting rearrangement of the film.", "r²SCAN, whole hole": -0.02, "r²SCAN, half a hole": 0.01, "LAK, whole hole": -0.04}, {"member": "cell 5, site 127, O 108 (InGaZn)", "r²SCAN, whole hole": -0.05, "r²SCAN, half a hole": -0.06, "LAK, whole hole": -0.05}, {"member": "cell 5, site 91, O 145 (GaZn2)", "note": "Its form is shallow in r²SCAN, and may ionise in a larger cell.", "r²SCAN, whole hole": 0.22, "r²SCAN, half a hole": 0.15}, {"r²SCAN, half a hole": 0.05}, {"member": "cell 6, site 148, O 113 (InGa2)", "r²SCAN, whole hole": 0.15, "r²SCAN, half a hole": 0.01, "LAK, whole hole": 0.14}, {"member": "cell 6, site 88, O 76 (InZn3)", "r²SCAN, whole hole": -0.04, "r²SCAN, half a hole": -0.19, "LAK, whole hole": -0.05}, {"r²SCAN, whole hole": -0.01, "r²SCAN, half a hole": -0.05, "LAK, whole hole": -0.01}, {"r²SCAN, whole hole": -0.13, "r²SCAN, half a hole": -0.19, "LAK, whole hole": -0.12}, {"note": "Its form is shallow in r²SCAN, and may ionise in a larger cell.", "r²SCAN, whole hole": -0.09, "r²SCAN, half a hole": -0.22, "LAK, whole hole": -0.09}, {"member": "cell 7, site 75, O 147 (In3Zn)", "r²SCAN, whole hole": 0.02, "r²SCAN, half a hole": -0.08, "LAK, whole hole": 0.01}, {"member": "cell 7, site 81, O 164 (In3)", "r²SCAN, whole hole": 0.05, "r²SCAN, half a hole": -0.12, "LAK, whole hole": 0.04}, {"r²SCAN, whole hole": -0.18, "r²SCAN, half a hole": -0.24}, {"r²SCAN, whole hole": -0.06, "r²SCAN, half a hole": -0.14, "LAK, whole hole": -0.06}, {"member": "cell 8, site 166, O 130 (In2Ga2)", "r²SCAN, half a hole": -0.5, "LAK, whole hole": -0.36}, {"member": "cell 8, site 93, O 107 (GaZn2)", "r²SCAN, half a hole": 0.24, "LAK, whole hole": 0.24}]}, {"quantity": "the edge of the most changed O within 4 Å at charge +2, in eV", "methods_and_checks": ["Plane-wave PAW DFT in VASP 6.6.1, with the potentials In_d, Ga_d_GW, Zn, O and H, at 450 eV, in a periodic amorphous cell of about 72 metal atoms, made self-consistent at the one k-point (¼, ¼, ¼). Each run begins with a rough one in PBEsol, which in a charged cell gives a BRMIX warning, as it starts from neutral atoms. Every run is a single point at a structure that r²SCAN relaxed in our DFT code, in a cell that a learned potential had quenched. A defect's structure is a minimum from a search about one site. It needn't be the lowest there, nor its charge the stable one. The cell has one defect for about 100 O, and a uniform background cancels any charge. Its O are matched to the perfect film's by the least movement, which also names any vacant site, and a distance from the defect is from the nearest of that site and its H. The O K edge is the absorption of X-rays by one O's 1s electron, in the dipole approximation, as the mean of three polarisations. The cell is made self-consistent, without spin, with a whole 1s electron or half of one taken from that O and from the cell, in the meta-GGA r²SCAN or LAK. With that density held, the empty levels are found at four special k-points. A line's energy is its level, plus the cost in total energy of the whole hole in the same functional, plus one constant for each method, which puts crystalline ZnO's highest peak at 537.6 eV, the median of seven published spectra, which span 1.1 eV. Lines are Gaussians, 1 eV wide at half height, and there are no vibrations or excitations of a second electron. Everything is for 528 to 548 eV. The edge is where the cross-section first reaches 0.25 Mb, the mean energy is weighted by it, and a peak is a maximum that stands out by 3% of the highest. An initial-state shift is the depth of r²SCAN's 1s level with no hole, less the mean in the perfect cell. For that, the levels of the half of the atoms that lie furthest from the defect are aligned with the perfect cell's. The O is the hydroxyl's, or at a vacancy the one within 4 Å whose level the vacancy changes most, up or down. It's compared with the O at the same site of the perfect film. A film's spectrum would be the mean over all its O. The initial-state shifts aren't corrected for the charged defect's periodic images or background. In, Ga and Zn count as bonded to O within 2.65, 2.35 and 2.5 Å, and to H within 2.45, 2.2 and 2.25, and H to O within 1.3. At three sites in r²SCAN with a whole hole, a 3×3×3 mesh in place of the four k-points changed the cross-section by 1% on average, and moved the edge and peaks by at most 0.1 eV, though a faint peak can come or go. No larger cell was tried, and no second code has repeated a spectrum. Six measured peaks of crystalline β-Ga₂O₃, In₂O₃ and Mg(OH)₂ were compared with our nearest ones. On the scale that we had fixed beforehand, from the highest peaks of ZnO and MgO, r²SCAN's with a whole hole were 1.0 eV off on average, or 30% of the peaks' spacing, which misses our bar of 15%. That matched different peaks of MgO, so after seeing the spectra we set the scale here on ZnO alone. On it the miss is 0.5 eV (15%) with a whole hole in either functional, which is no fresh test. Half a hole does as well on the oxides, but gives no separate first peak in the hydroxide. The heights weren't checked, and we found no measured spectrum of a film like these or of a defect."], "members": [{"member": "cell 1, site 100, O 91 (In2Ga2)", "note": "Its form leaves a lasting rearrangement of the film. Its form lies over another that a wider search found at its site.", "r²SCAN, whole hole": 532.12, "r²SCAN, half a hole": 532.1, "LAK, whole hole": 532.06}, {"member": "cell 1, site 100, from a later search, O 91 (In2Ga2)", "note": "Its form leaves a lasting rearrangement of the film.", "r²SCAN, whole hole": 532.16, "r²SCAN, half a hole": 532.14, "LAK, whole hole": 532.1}, {"note": "Its form lies over another that a wider search found at its site.", "r²SCAN, whole hole": 532.43, "r²SCAN, half a hole": 532.29, "LAK, whole hole": 532.33}, {"note": "Its form leaves a lasting rearrangement of the film.", "r²SCAN, whole hole": 530.97, "r²SCAN, half a hole": 531.03, "LAK, whole hole": 530.78}, {"note": "Its form lies over another that a wider search found at its site.", "r²SCAN, whole hole": 532.05, "r²SCAN, half a hole": 532.12, "LAK, whole hole": 531.95}, {"member": "cell 2, site 106, O 81 (InGa2Zn)", "note": "Its form lies over another that a wider search found at its site.", "r²SCAN, whole hole": 532.54, "r²SCAN, half a hole": 532.55, "LAK, whole hole": 532.42}, {"member": "cell 2, site 106, from a later search, O 163 (InZn3)", "note": "Its form leaves a lasting rearrangement of the film.", "r²SCAN, whole hole": 531.93, "r²SCAN, half a hole": 531.96, "LAK, whole hole": 531.82}, {"r²SCAN, whole hole": 530.76, "r²SCAN, half a hole": 530.76, "LAK, whole hole": 530.7}, {"member": "cell 2, site 90, O 103 (In2Ga2)", "note": "Its form lies over another that a wider search found at its site.", "r²SCAN, half a hole": 532.1, "LAK, whole hole": 532.2}, {"member": "cell 2, site 92, O 83 (In2Zn2)", "r²SCAN, half a hole": 531.35, "LAK, whole hole": 531.31}, {"note": "Its form leaves a lasting rearrangement of the film.", "r²SCAN, whole hole": 531.81, "r²SCAN, half a hole": 531.61, "LAK, whole hole": 531.69}, {"member": "cell 3, site 115, O 153 (InGaZn)", "note": "Its form leaves a lasting rearrangement of the film. Its form lies over another that a wider search found at its site. Its form relaxes to another structure in HSE06.", "r²SCAN, whole hole": 532.1, "r²SCAN, half a hole": 532.06, "LAK, whole hole": 531.98}, {"member": "cell 3, site 115, from a later search, O 165 (In3Ga)", "note": "Its form leaves a lasting rearrangement of the film.", "r²SCAN, whole hole": 531.61, "r²SCAN, half a hole": 531.41, "LAK, whole hole": 531.54}, {"member": "cell 3, site 72, O 149 (InGaZn2)", "note": "Its form leaves a lasting rearrangement of the film.", "r²SCAN, whole hole": 532.42, "r²SCAN, half a hole": 532.23, "LAK, whole hole": 532.3}, {"note": "Its form lies over another that a wider search found at its site.", "r²SCAN, whole hole": 532.04, "r²SCAN, half a hole": 531.91, "LAK, whole hole": 531.92}, {"r²SCAN, whole hole": 532.02, "LAK, whole hole": 531.88}, {"member": "cell 4, site 108, O 143 (InGaZn)", "r²SCAN, whole hole": 531.55, "r²SCAN, half a hole": 531.43}, {"member": "cell 4, site 151, O 106 (InGa2)", "r²SCAN, half a hole": 532.42, "LAK, whole hole": 532.36}, {"member": "cell 4, site 88, O 87 (In2Ga)", "note": "Its form leaves a lasting rearrangement of the film. Its form lies over another that a wider search found at its site."}, {"r²SCAN, whole hole": 531.17, "r²SCAN, half a hole": 530.99, "LAK, whole hole": 531.1}, {"note": "Its form leaves a lasting rearrangement of the film.", "r²SCAN, whole hole": 532.14, "r²SCAN, half a hole": 531.95, "LAK, whole hole": 532.1}, {"member": "cell 5, site 127, O 129 (InGaZn)", "r²SCAN, whole hole": 531.99, "r²SCAN, half a hole": 531.93, "LAK, whole hole": 531.87}, {"member": "cell 5, site 73, O 99 (InGa2Zn)", "note": "Its form lies over another that a wider search found at its site.", "r²SCAN, whole hole": 531.98, "r²SCAN, half a hole": 531.94, "LAK, whole hole": 531.84}, {"member": "cell 5, site 91, O 139 (In2GaZn)", "r²SCAN, whole hole": 532.2, "r²SCAN, half a hole": 532.0, "LAK, whole hole": 532.1}, {"note": "Its form leaves a lasting rearrangement of the film. Its form lies over another that a wider search found at its site.", "r²SCAN, whole hole": 531.93, "r²SCAN, half a hole": 531.87, "LAK, whole hole": 531.83}, {"member": "cell 6, site 148, O 155 (Ga2Zn)", "note": "Its form leaves a lasting rearrangement of the film.", "r²SCAN, whole hole": 531.27, "r²SCAN, half a hole": 531.44, "LAK, whole hole": 531.0}, {"member": "cell 6, site 88, O 145 (In2GaZn)", "note": "Its form lies over another that a wider search found at its site.", "r²SCAN, whole hole": 531.91, "r²SCAN, half a hole": 531.76, "LAK, whole hole": 531.83}, {"member": "cell 6, site 91, O 100 (In3Ga)", "r²SCAN, whole hole": 532.06, "r²SCAN, half a hole": 532.03, "LAK, whole hole": 531.99}, {"note": "Its form lies over another that a wider search found at its site.", "r²SCAN, whole hole": 531.15, "r²SCAN, half a hole": 531.54, "LAK, whole hole": 530.9}, {"note": "Its form leaves a lasting rearrangement of the film. Its form lies over another that a wider search found at its site."}, {"r²SCAN, whole hole": 531.51, "r²SCAN, half a hole": 531.29, "LAK, whole hole": 531.47}, {"member": "cell 7, site 75, O 147 (In3Zn)", "note": "Its form leaves a lasting rearrangement of the film.", "r²SCAN, whole hole": 531.62, "r²SCAN, half a hole": 531.38, "LAK, whole hole": 531.6}, {"member": "cell 7, site 81, O 90 (GaZn3)", "note": "Its form leaves a lasting rearrangement of the film.", "r²SCAN, whole hole": 532.37, "r²SCAN, half a hole": 532.45, "LAK, whole hole": 532.16}, {"r²SCAN, whole hole": 531.72, "LAK, whole hole": 531.66}, {"r²SCAN, whole hole": 531.61, "r²SCAN, half a hole": 531.41, "LAK, whole hole": 531.56}, {"member": "cell 8, site 166, O 130 (In2Ga2)", "r²SCAN, whole hole": 532.61, "r²SCAN, half a hole": 532.47, "LAK, whole hole": 532.57}, {"member": "cell 8, site 93, O 122 (In2Zn)", "note": "Its form lies over another that a wider search found at its site.", "r²SCAN, whole hole": 530.44, "r²SCAN, half a hole": 530.35, "LAK, whole hole": 530.24}, {"member": "cell 8, site 93, from a later search, O 117 (In3)", "note": "Its form leaves a lasting rearrangement of the film.", "r²SCAN, whole hole": 530.17, "r²SCAN, half a hole": 530.11, "LAK, whole hole": 529.9}]}, {"quantity": "the mean energy of the most changed O within 4 Å at charge +2, in eV", "methods_and_checks": ["Plane-wave PAW DFT in VASP 6.6.1, with the potentials In_d, Ga_d_GW, Zn, O and H, at 450 eV, in a periodic amorphous cell of about 72 metal atoms, made self-consistent at the one k-point (¼, ¼, ¼). Each run begins with a rough one in PBEsol, which in a charged cell gives a BRMIX warning, as it starts from neutral atoms. Every run is a single point at a structure that r²SCAN relaxed in our DFT code, in a cell that a learned potential had quenched. A defect's structure is a minimum from a search about one site. It needn't be the lowest there, nor its charge the stable one. The cell has one defect for about 100 O, and a uniform background cancels any charge. Its O are matched to the perfect film's by the least movement, which also names any vacant site, and a distance from the defect is from the nearest of that site and its H. The O K edge is the absorption of X-rays by one O's 1s electron, in the dipole approximation, as the mean of three polarisations. The cell is made self-consistent, without spin, with a whole 1s electron or half of one taken from that O and from the cell, in the meta-GGA r²SCAN or LAK. With that density held, the empty levels are found at four special k-points. A line's energy is its level, plus the cost in total energy of the whole hole in the same functional, plus one constant for each method, which puts crystalline ZnO's highest peak at 537.6 eV, the median of seven published spectra, which span 1.1 eV. Lines are Gaussians, 1 eV wide at half height, and there are no vibrations or excitations of a second electron. Everything is for 528 to 548 eV. The edge is where the cross-section first reaches 0.25 Mb, the mean energy is weighted by it, and a peak is a maximum that stands out by 3% of the highest. An initial-state shift is the depth of r²SCAN's 1s level with no hole, less the mean in the perfect cell. For that, the levels of the half of the atoms that lie furthest from the defect are aligned with the perfect cell's. The O is the hydroxyl's, or at a vacancy the one within 4 Å whose level the vacancy changes most, up or down. It's compared with the O at the same site of the perfect film. A film's spectrum would be the mean over all its O. The initial-state shifts aren't corrected for the charged defect's periodic images or background. In, Ga and Zn count as bonded to O within 2.65, 2.35 and 2.5 Å, and to H within 2.45, 2.2 and 2.25, and H to O within 1.3. At three sites in r²SCAN with a whole hole, a 3×3×3 mesh in place of the four k-points changed the cross-section by 1% on average, and moved the edge and peaks by at most 0.1 eV, though a faint peak can come or go. No larger cell was tried, and no second code has repeated a spectrum. Six measured peaks of crystalline β-Ga₂O₃, In₂O₃ and Mg(OH)₂ were compared with our nearest ones. On the scale that we had fixed beforehand, from the highest peaks of ZnO and MgO, r²SCAN's with a whole hole were 1.0 eV off on average, or 30% of the peaks' spacing, which misses our bar of 15%. That matched different peaks of MgO, so after seeing the spectra we set the scale here on ZnO alone. On it the miss is 0.5 eV (15%) with a whole hole in either functional, which is no fresh test. Half a hole does as well on the oxides, but gives no separate first peak in the hydroxide. The heights weren't checked, and we found no measured spectrum of a film like these or of a defect."], "members": [{"member": "cell 1, site 100, O 91 (In2Ga2)", "note": "Its form leaves a lasting rearrangement of the film. Its form lies over another that a wider search found at its site.", "r²SCAN, whole hole": 538.82, "r²SCAN, half a hole": 539.09, "LAK, whole hole": 538.83}, {"member": "cell 1, site 100, from a later search, O 91 (In2Ga2)", "note": "Its form leaves a lasting rearrangement of the film.", "r²SCAN, whole hole": 538.88, "r²SCAN, half a hole": 539.16, "LAK, whole hole": 538.89}, {"note": "Its form lies over another that a wider search found at its site.", "r²SCAN, whole hole": 538.59, "r²SCAN, half a hole": 538.87}, {"note": "Its form leaves a lasting rearrangement of the film.", "r²SCAN, whole hole": 538.04, "r²SCAN, half a hole": 538.1, "LAK, whole hole": 537.98}, {"note": "Its form lies over another that a wider search found at its site.", "r²SCAN, whole hole": 538.44, "r²SCAN, half a hole": 538.72, "LAK, whole hole": 538.37}, {"member": "cell 2, site 106, O 81 (InGa2Zn)", "note": "Its form lies over another that a wider search found at its site.", "r²SCAN, whole hole": 538.61, "r²SCAN, half a hole": 538.91}, {"member": "cell 2, site 106, from a later search, O 163 (InZn3)", "note": "Its form leaves a lasting rearrangement of the film.", "r²SCAN, whole hole": 538.4, "LAK, whole hole": 538.33}, {"r²SCAN, whole hole": 537.81, "r²SCAN, half a hole": 537.91, "LAK, whole hole": 537.76}, {"member": "cell 2, site 90, O 103 (In2Ga2)", "note": "Its form lies over another that a wider search found at its site.", "r²SCAN, whole hole": 538.61, "r²SCAN, half a hole": 538.86, "LAK, whole hole": 538.58}, {"member": "cell 2, site 92, O 83 (In2Zn2)", "r²SCAN, whole hole": 538.58, "r²SCAN, half a hole": 538.7, "LAK, whole hole": 538.52}, {"note": "Its form leaves a lasting rearrangement of the film.", "r²SCAN, whole hole": 538.37, "r²SCAN, half a hole": 538.59, "LAK, whole hole": 538.29}, {"member": "cell 3, site 115, O 153 (InGaZn)", "note": "Its form leaves a lasting rearrangement of the film. Its form lies over another that a wider search found at its site. Its form relaxes to another structure in HSE06.", "r²SCAN, whole hole": 538.49, "LAK, whole hole": 538.43}, {"member": "cell 3, site 115, from a later search, O 165 (In3Ga)", "note": "Its form leaves a lasting rearrangement of the film.", "r²SCAN, whole hole": 538.47, "LAK, whole hole": 538.49}, {"member": "cell 3, site 72, O 149 (InGaZn2)", "note": "Its form leaves a lasting rearrangement of the film.", "r²SCAN, half a hole": 538.69, "LAK, whole hole": 538.3}, {"note": "Its form lies over another that a wider search found at its site.", "r²SCAN, whole hole": 539.09, "r²SCAN, half a hole": 539.42, "LAK, whole hole": 539.05}, {"r²SCAN, whole hole": 539.12, "r²SCAN, half a hole": 539.43}, {"member": "cell 4, site 108, O 143 (InGaZn)", "r²SCAN, whole hole": 538.45, "r²SCAN, half a hole": 538.76}, {"member": "cell 4, site 151, O 106 (InGa2)", "r²SCAN, whole hole": 538.6, "r²SCAN, half a hole": 538.93, "LAK, whole hole": 538.59}, {"member": "cell 4, site 88, O 87 (In2Ga)", "note": "Its form leaves a lasting rearrangement of the film. Its form lies over another that a wider search found at its site."}, {"r²SCAN, whole hole": 538.27, "r²SCAN, half a hole": 538.39}, {"note": "Its form leaves a lasting rearrangement of the film.", "r²SCAN, whole hole": 538.44, "r²SCAN, half a hole": 538.72}, {"member": "cell 5, site 127, O 129 (InGaZn)", "r²SCAN, whole hole": 538.77, "r²SCAN, half a hole": 539.03, "LAK, whole hole": 538.68}, {"member": "cell 5, site 73, O 99 (InGa2Zn)", "note": "Its form lies over another that a wider search found at its site.", "r²SCAN, whole hole": 538.66, "r²SCAN, half a hole": 538.95}, {"member": "cell 5, site 91, O 139 (In2GaZn)", "r²SCAN, whole hole": 538.17, "r²SCAN, half a hole": 538.4}, {"note": "Its form leaves a lasting rearrangement of the film. Its form lies over another that a wider search found at its site.", "r²SCAN, whole hole": 538.53, "r²SCAN, half a hole": 538.67, "LAK, whole hole": 538.47}, {"member": "cell 6, site 148, O 155 (Ga2Zn)", "note": "Its form leaves a lasting rearrangement of the film.", "r²SCAN, half a hole": 539.18}, {"member": "cell 6, site 88, O 145 (In2GaZn)", "note": "Its form lies over another that a wider search found at its site.", "r²SCAN, whole hole": 538.54, "r²SCAN, half a hole": 538.68, "LAK, whole hole": 538.53}, {"member": "cell 6, site 91, O 100 (In3Ga)", "r²SCAN, half a hole": 538.82}, {"note": "Its form lies over another that a wider search found at its site.", "r²SCAN, whole hole": 538.7, "r²SCAN, half a hole": 538.97}, {"note": "Its form leaves a lasting rearrangement of the film. Its form lies over another that a wider search found at its site."}, {"r²SCAN, whole hole": 538.41, "r²SCAN, half a hole": 538.6}, {"member": "cell 7, site 75, O 147 (In3Zn)", "note": "Its form leaves a lasting rearrangement of the film.", "r²SCAN, whole hole": 537.97, "r²SCAN, half a hole": 538.01, "LAK, whole hole": 537.95}, {"member": "cell 7, site 81, O 90 (GaZn3)", "note": "Its form leaves a lasting rearrangement of the film.", "r²SCAN, whole hole": 538.82, "r²SCAN, half a hole": 539.18}, {"r²SCAN, whole hole": 538.76}, {"r²SCAN, whole hole": 538.2, "r²SCAN, half a hole": 538.27, "LAK, whole hole": 538.15}, {"member": "cell 8, site 166, O 130 (In2Ga2)", "r²SCAN, whole hole": 538.58, "r²SCAN, half a hole": 538.89}, {"member": "cell 8, site 93, O 122 (In2Zn)", "note": "Its form lies over another that a wider search found at its site.", "r²SCAN, half a hole": 538.1, "LAK, whole hole": 537.98}, {"member": "cell 8, site 93, from a later search, O 117 (In3)", "note": "Its form leaves a lasting rearrangement of the film.", "r²SCAN, whole hole": 538.05, "r²SCAN, half a hole": 538.09, "LAK, whole hole": 538.06}]}, {"quantity": "the change from the perfect film in the edge of the most changed O within 4 Å at charge +2, in eV", "methods_and_checks": ["Plane-wave PAW DFT in VASP 6.6.1, with the potentials In_d, Ga_d_GW, Zn, O and H, at 450 eV, in a periodic amorphous cell of about 72 metal atoms, made self-consistent at the one k-point (¼, ¼, ¼). Each run begins with a rough one in PBEsol, which in a charged cell gives a BRMIX warning, as it starts from neutral atoms. Every run is a single point at a structure that r²SCAN relaxed in our DFT code, in a cell that a learned potential had quenched. A defect's structure is a minimum from a search about one site. It needn't be the lowest there, nor its charge the stable one. The cell has one defect for about 100 O, and a uniform background cancels any charge. Its O are matched to the perfect film's by the least movement, which also names any vacant site, and a distance from the defect is from the nearest of that site and its H. The O K edge is the absorption of X-rays by one O's 1s electron, in the dipole approximation, as the mean of three polarisations. The cell is made self-consistent, without spin, with a whole 1s electron or half of one taken from that O and from the cell, in the meta-GGA r²SCAN or LAK. With that density held, the empty levels are found at four special k-points. A line's energy is its level, plus the cost in total energy of the whole hole in the same functional, plus one constant for each method, which puts crystalline ZnO's highest peak at 537.6 eV, the median of seven published spectra, which span 1.1 eV. Lines are Gaussians, 1 eV wide at half height, and there are no vibrations or excitations of a second electron. Everything is for 528 to 548 eV. The edge is where the cross-section first reaches 0.25 Mb, the mean energy is weighted by it, and a peak is a maximum that stands out by 3% of the highest. An initial-state shift is the depth of r²SCAN's 1s level with no hole, less the mean in the perfect cell. For that, the levels of the half of the atoms that lie furthest from the defect are aligned with the perfect cell's. The O is the hydroxyl's, or at a vacancy the one within 4 Å whose level the vacancy changes most, up or down. It's compared with the O at the same site of the perfect film. A film's spectrum would be the mean over all its O. The initial-state shifts aren't corrected for the charged defect's periodic images or background. In, Ga and Zn count as bonded to O within 2.65, 2.35 and 2.5 Å, and to H within 2.45, 2.2 and 2.25, and H to O within 1.3. At three sites in r²SCAN with a whole hole, a 3×3×3 mesh in place of the four k-points changed the cross-section by 1% on average, and moved the edge and peaks by at most 0.1 eV, though a faint peak can come or go. No larger cell was tried, and no second code has repeated a spectrum. Six measured peaks of crystalline β-Ga₂O₃, In₂O₃ and Mg(OH)₂ were compared with our nearest ones. On the scale that we had fixed beforehand, from the highest peaks of ZnO and MgO, r²SCAN's with a whole hole were 1.0 eV off on average, or 30% of the peaks' spacing, which misses our bar of 15%. That matched different peaks of MgO, so after seeing the spectra we set the scale here on ZnO alone. On it the miss is 0.5 eV (15%) with a whole hole in either functional, which is no fresh test. Half a hole does as well on the oxides, but gives no separate first peak in the hydroxide. The heights weren't checked, and we found no measured spectrum of a film like these or of a defect."], "members": [{"member": "cell 1, site 100, O 91 (In2Ga2)", "note": "Its form leaves a lasting rearrangement of the film. Its form lies over another that a wider search found at its site.", "r²SCAN, whole hole": 0.25, "r²SCAN, half a hole": 0.34, "LAK, whole hole": 0.16}, {"member": "cell 1, site 100, from a later search, O 91 (In2Ga2)", "note": "Its form leaves a lasting rearrangement of the film.", "r²SCAN, whole hole": 0.29, "r²SCAN, half a hole": 0.38, "LAK, whole hole": 0.19}, {"note": "Its form lies over another that a wider search found at its site.", "r²SCAN, whole hole": 0.0, "r²SCAN, half a hole": -0.07, "LAK, whole hole": -0.06}, {"note": "Its form leaves a lasting rearrangement of the film.", "r²SCAN, whole hole": -0.68, "r²SCAN, half a hole": -0.48, "LAK, whole hole": -0.83}, {"note": "Its form lies over another that a wider search found at its site.", "r²SCAN, whole hole": -0.39, "r²SCAN, half a hole": -0.4, "LAK, whole hole": -0.45}, {"member": "cell 2, site 106, O 81 (InGa2Zn)", "note": "Its form lies over another that a wider search found at its site.", "r²SCAN, whole hole": 0.59, "r²SCAN, half a hole": 0.69, "LAK, whole hole": 0.49}, {"member": "cell 2, site 106, from a later search, O 163 (InZn3)", "note": "Its form leaves a lasting rearrangement of the film.", "r²SCAN, whole hole": 0.35, "r²SCAN, half a hole": 0.39, "LAK, whole hole": 0.34}, {"r²SCAN, whole hole": -0.68, "r²SCAN, half a hole": -0.63, "LAK, whole hole": -0.7}, {"member": "cell 2, site 90, O 103 (In2Ga2)", "note": "Its form lies over another that a wider search found at its site.", "r²SCAN, whole hole": 0.48, "r²SCAN, half a hole": 0.45, "LAK, whole hole": 0.46}, {"member": "cell 2, site 92, O 83 (In2Zn2)", "r²SCAN, whole hole": 0.09, "r²SCAN, half a hole": 0.11, "LAK, whole hole": 0.0}, {"note": "Its form leaves a lasting rearrangement of the film.", "r²SCAN, whole hole": -0.05, "r²SCAN, half a hole": -0.27}, {"member": "cell 3, site 115, O 153 (InGaZn)", "note": "Its form leaves a lasting rearrangement of the film. Its form lies over another that a wider search found at its site. Its form relaxes to another structure in HSE06.", "r²SCAN, whole hole": -0.38, "r²SCAN, half a hole": -0.36, "LAK, whole hole": -0.44}, {"member": "cell 3, site 115, from a later search, O 165 (In3Ga)", "note": "Its form leaves a lasting rearrangement of the film.", "r²SCAN, whole hole": -0.65, "r²SCAN, half a hole": -0.7, "LAK, whole hole": -0.69}, {"member": "cell 3, site 72, O 149 (InGaZn2)", "note": "Its form leaves a lasting rearrangement of the film.", "r²SCAN, whole hole": 0.29, "r²SCAN, half a hole": 0.22, "LAK, whole hole": 0.2}, {"note": "Its form lies over another that a wider search found at its site.", "r²SCAN, whole hole": -0.2, "LAK, whole hole": -0.39}, {"LAK, whole hole": -0.43}, {"member": "cell 4, site 108, O 143 (InGaZn)", "r²SCAN, whole hole": -1.05, "r²SCAN, half a hole": -1.15, "LAK, whole hole": -1.06}, {"member": "cell 4, site 151, O 106 (InGa2)", "r²SCAN, whole hole": 1.14, "r²SCAN, half a hole": 1.28, "LAK, whole hole": 1.13}, {"member": "cell 4, site 88, O 87 (In2Ga)", "note": "Its form leaves a lasting rearrangement of the film. Its form lies over another that a wider search found at its site.", "r²SCAN, whole hole": -0.09, "r²SCAN, half a hole": 0.07}, {"r²SCAN, whole hole": -0.08, "r²SCAN, half a hole": -0.16, "LAK, whole hole": -0.13}, {"note": "Its form leaves a lasting rearrangement of the film.", "r²SCAN, whole hole": 0.41, "r²SCAN, half a hole": 0.42, "LAK, whole hole": 0.41}, {"member": "cell 5, site 127, O 129 (InGaZn)", "r²SCAN, whole hole": -0.1, "r²SCAN, half a hole": -0.33, "LAK, whole hole": -0.15}, {"member": "cell 5, site 73, O 99 (InGa2Zn)", "note": "Its form lies over another that a wider search found at its site.", "r²SCAN, whole hole": 0.62, "r²SCAN, half a hole": 0.5, "LAK, whole hole": 0.64}, {"member": "cell 5, site 91, O 139 (In2GaZn)", "r²SCAN, half a hole": 0.0, "LAK, whole hole": 0.14}, {"note": "Its form leaves a lasting rearrangement of the film. Its form lies over another that a wider search found at its site.", "r²SCAN, whole hole": 0.35, "r²SCAN, half a hole": 0.42, "LAK, whole hole": 0.29}, {"member": "cell 6, site 148, O 155 (Ga2Zn)", "note": "Its form leaves a lasting rearrangement of the film.", "r²SCAN, whole hole": -1.29, "r²SCAN, half a hole": -1.27, "LAK, whole hole": -1.52}, {"member": "cell 6, site 88, O 145 (In2GaZn)", "note": "Its form lies over another that a wider search found at its site.", "r²SCAN, whole hole": 0.43, "r²SCAN, half a hole": 0.45, "LAK, whole hole": 0.41}, {"member": "cell 6, site 91, O 100 (In3Ga)", "r²SCAN, whole hole": -0.02, "r²SCAN, half a hole": 0.05, "LAK, whole hole": -0.07}, {"note": "Its form lies over another that a wider search found at its site.", "r²SCAN, whole hole": -1.33, "r²SCAN, half a hole": -0.99, "LAK, whole hole": -1.43}, {"note": "Its form leaves a lasting rearrangement of the film. Its form lies over another that a wider search found at its site.", "r²SCAN, half a hole": 0.04}, {"r²SCAN, half a hole": -0.24}, {"member": "cell 7, site 75, O 147 (In3Zn)", "note": "Its form leaves a lasting rearrangement of the film.", "r²SCAN, whole hole": -0.18, "r²SCAN, half a hole": -0.33, "LAK, whole hole": -0.16}, {"member": "cell 7, site 81, O 90 (GaZn3)", "note": "Its form leaves a lasting rearrangement of the film.", "r²SCAN, whole hole": -0.1, "r²SCAN, half a hole": -0.08}, {"r²SCAN, half a hole": -0.39, "LAK, whole hole": -0.27}, {"r²SCAN, whole hole": 0.04, "r²SCAN, half a hole": 0.04, "LAK, whole hole": 0.01}, {"member": "cell 8, site 166, O 130 (In2Ga2)", "r²SCAN, whole hole": 0.0, "r²SCAN, half a hole": -0.04, "LAK, whole hole": -0.01}, {"member": "cell 8, site 93, O 122 (In2Zn)", "note": "Its form lies over another that a wider search found at its site.", "r²SCAN, half a hole": -0.89, "LAK, whole hole": -1.08}, {"member": "cell 8, site 93, from a later search, O 117 (In3)", "note": "Its form leaves a lasting rearrangement of the film.", "r²SCAN, whole hole": -1.34, "r²SCAN, half a hole": -1.26, "LAK, whole hole": -1.6}]}, {"quantity": "the change from the perfect film in the mean energy of the most changed O within 4 Å at charge +2, in eV", "methods_and_checks": ["Plane-wave PAW DFT in VASP 6.6.1, with the potentials In_d, Ga_d_GW, Zn, O and H, at 450 eV, in a periodic amorphous cell of about 72 metal atoms, made self-consistent at the one k-point (¼, ¼, ¼). Each run begins with a rough one in PBEsol, which in a charged cell gives a BRMIX warning, as it starts from neutral atoms. Every run is a single point at a structure that r²SCAN relaxed in our DFT code, in a cell that a learned potential had quenched. A defect's structure is a minimum from a search about one site. It needn't be the lowest there, nor its charge the stable one. The cell has one defect for about 100 O, and a uniform background cancels any charge. Its O are matched to the perfect film's by the least movement, which also names any vacant site, and a distance from the defect is from the nearest of that site and its H. The O K edge is the absorption of X-rays by one O's 1s electron, in the dipole approximation, as the mean of three polarisations. The cell is made self-consistent, without spin, with a whole 1s electron or half of one taken from that O and from the cell, in the meta-GGA r²SCAN or LAK. With that density held, the empty levels are found at four special k-points. A line's energy is its level, plus the cost in total energy of the whole hole in the same functional, plus one constant for each method, which puts crystalline ZnO's highest peak at 537.6 eV, the median of seven published spectra, which span 1.1 eV. Lines are Gaussians, 1 eV wide at half height, and there are no vibrations or excitations of a second electron. Everything is for 528 to 548 eV. The edge is where the cross-section first reaches 0.25 Mb, the mean energy is weighted by it, and a peak is a maximum that stands out by 3% of the highest. An initial-state shift is the depth of r²SCAN's 1s level with no hole, less the mean in the perfect cell. For that, the levels of the half of the atoms that lie furthest from the defect are aligned with the perfect cell's. The O is the hydroxyl's, or at a vacancy the one within 4 Å whose level the vacancy changes most, up or down. It's compared with the O at the same site of the perfect film. A film's spectrum would be the mean over all its O. The initial-state shifts aren't corrected for the charged defect's periodic images or background. In, Ga and Zn count as bonded to O within 2.65, 2.35 and 2.5 Å, and to H within 2.45, 2.2 and 2.25, and H to O within 1.3. At three sites in r²SCAN with a whole hole, a 3×3×3 mesh in place of the four k-points changed the cross-section by 1% on average, and moved the edge and peaks by at most 0.1 eV, though a faint peak can come or go. No larger cell was tried, and no second code has repeated a spectrum. Six measured peaks of crystalline β-Ga₂O₃, In₂O₃ and Mg(OH)₂ were compared with our nearest ones. On the scale that we had fixed beforehand, from the highest peaks of ZnO and MgO, r²SCAN's with a whole hole were 1.0 eV off on average, or 30% of the peaks' spacing, which misses our bar of 15%. That matched different peaks of MgO, so after seeing the spectra we set the scale here on ZnO alone. On it the miss is 0.5 eV (15%) with a whole hole in either functional, which is no fresh test. Half a hole does as well on the oxides, but gives no separate first peak in the hydroxide. The heights weren't checked, and we found no measured spectrum of a film like these or of a defect."], "members": [{"member": "cell 1, site 100, O 91 (In2Ga2)", "note": "Its form leaves a lasting rearrangement of the film. Its form lies over another that a wider search found at its site.", "r²SCAN, whole hole": 0.14, "r²SCAN, half a hole": 0.1, "LAK, whole hole": 0.11}, {"member": "cell 1, site 100, from a later search, O 91 (In2Ga2)", "note": "Its form leaves a lasting rearrangement of the film.", "r²SCAN, whole hole": 0.2, "r²SCAN, half a hole": 0.16}, {"note": "Its form lies over another that a wider search found at its site.", "r²SCAN, whole hole": -0.02, "r²SCAN, half a hole": -0.04, "LAK, whole hole": -0.04}, {"note": "Its form leaves a lasting rearrangement of the film.", "r²SCAN, whole hole": -0.41, "r²SCAN, half a hole": -0.62, "LAK, whole hole": -0.43}, {"note": "Its form lies over another that a wider search found at its site.", "r²SCAN, whole hole": -0.06, "r²SCAN, half a hole": -0.06, "LAK, whole hole": -0.07}, {"member": "cell 2, site 106, O 81 (InGa2Zn)", "note": "Its form lies over another that a wider search found at its site.", "r²SCAN, whole hole": 0.15, "r²SCAN, half a hole": 0.15, "LAK, whole hole": 0.1}, {"member": "cell 2, site 106, from a later search, O 163 (InZn3)", "note": "Its form leaves a lasting rearrangement of the film.", "r²SCAN, whole hole": -0.14, "r²SCAN, half a hole": -0.1, "LAK, whole hole": -0.15}, {"r²SCAN, whole hole": 0.0, "r²SCAN, half a hole": -0.06, "LAK, whole hole": -0.01}, {"member": "cell 2, site 90, O 103 (In2Ga2)", "note": "Its form lies over another that a wider search found at its site.", "r²SCAN, whole hole": 0.16, "r²SCAN, half a hole": 0.19}, {"member": "cell 2, site 92, O 83 (In2Zn2)", "r²SCAN, whole hole": -0.1, "r²SCAN, half a hole": -0.13, "LAK, whole hole": -0.11}, {"note": "Its form leaves a lasting rearrangement of the film.", "r²SCAN, whole hole": -0.2, "LAK, whole hole": -0.24}, {"member": "cell 3, site 115, O 153 (InGaZn)", "note": "Its form leaves a lasting rearrangement of the film. Its form lies over another that a wider search found at its site. Its form relaxes to another structure in HSE06.", "r²SCAN, whole hole": -0.09, "r²SCAN, half a hole": -0.1, "LAK, whole hole": -0.1}, {"member": "cell 3, site 115, from a later search, O 165 (In3Ga)", "note": "Its form leaves a lasting rearrangement of the film.", "r²SCAN, whole hole": 0.01, "r²SCAN, half a hole": -0.04, "LAK, whole hole": 0.02}, {"member": "cell 3, site 72, O 149 (InGaZn2)", "note": "Its form leaves a lasting rearrangement of the film.", "r²SCAN, whole hole": -0.04, "r²SCAN, half a hole": -0.01, "LAK, whole hole": -0.01}, {"note": "Its form lies over another that a wider search found at its site.", "r²SCAN, whole hole": -0.32, "r²SCAN, half a hole": -0.39, "LAK, whole hole": -0.36}, {"r²SCAN, whole hole": -0.3, "r²SCAN, half a hole": -0.39, "LAK, whole hole": -0.34}, {"member": "cell 4, site 108, O 143 (InGaZn)", "r²SCAN, whole hole": 0.05, "r²SCAN, half a hole": -0.01, "LAK, whole hole": 0.06}, {"member": "cell 4, site 151, O 106 (InGa2)", "r²SCAN, whole hole": 0.22, "r²SCAN, half a hole": 0.44, "LAK, whole hole": 0.2}, {"member": "cell 4, site 88, O 87 (In2Ga)", "note": "Its form leaves a lasting rearrangement of the film. Its form lies over another that a wider search found at its site."}, {"r²SCAN, whole hole": -0.11, "r²SCAN, half a hole": -0.09, "LAK, whole hole": -0.16}, {"note": "Its form leaves a lasting rearrangement of the film.", "r²SCAN, half a hole": -0.11}, {"member": "cell 5, site 127, O 129 (InGaZn)", "r²SCAN, whole hole": 0.24, "LAK, whole hole": 0.22}, {"member": "cell 5, site 73, O 99 (InGa2Zn)", "note": "Its form lies over another that a wider search found at its site.", "r²SCAN, whole hole": -0.04, "r²SCAN, half a hole": 0.01, "LAK, whole hole": -0.04}, {"member": "cell 5, site 91, O 139 (In2GaZn)", "r²SCAN, whole hole": -0.13, "r²SCAN, half a hole": -0.14, "LAK, whole hole": -0.13}, {"note": "Its form leaves a lasting rearrangement of the film. Its form lies over another that a wider search found at its site.", "r²SCAN, whole hole": 0.03, "r²SCAN, half a hole": 0.02, "LAK, whole hole": 0.0}, {"member": "cell 6, site 148, O 155 (Ga2Zn)", "note": "Its form leaves a lasting rearrangement of the film.", "r²SCAN, whole hole": -0.2, "r²SCAN, half a hole": -0.29}, {"member": "cell 6, site 88, O 145 (In2GaZn)", "note": "Its form lies over another that a wider search found at its site.", "r²SCAN, whole hole": -0.4, "r²SCAN, half a hole": -0.49, "LAK, whole hole": -0.38}, {"member": "cell 6, site 91, O 100 (In3Ga)", "r²SCAN, whole hole": 0.18, "r²SCAN, half a hole": 0.16, "LAK, whole hole": 0.16}, {"note": "Its form lies over another that a wider search found at its site.", "r²SCAN, whole hole": -0.16, "r²SCAN, half a hole": -0.24, "LAK, whole hole": -0.18}, {"note": "Its form leaves a lasting rearrangement of the film. Its form lies over another that a wider search found at its site.", "r²SCAN, whole hole": -0.04, "LAK, whole hole": -0.07}, {"r²SCAN, whole hole": -0.22, "r²SCAN, half a hole": -0.3, "LAK, whole hole": -0.25}, {"member": "cell 7, site 75, O 147 (In3Zn)", "note": "Its form leaves a lasting rearrangement of the film.", "r²SCAN, whole hole": -0.18, "r²SCAN, half a hole": -0.26}, {"member": "cell 7, site 81, O 90 (GaZn3)", "note": "Its form leaves a lasting rearrangement of the film.", "r²SCAN, whole hole": -0.05, "r²SCAN, half a hole": -0.04, "LAK, whole hole": -0.06}, {"r²SCAN, whole hole": 0.05, "r²SCAN, half a hole": -0.09, "LAK, whole hole": 0.01}, {"r²SCAN, whole hole": -0.03, "r²SCAN, half a hole": -0.12, "LAK, whole hole": -0.05}, {"member": "cell 8, site 166, O 130 (In2Ga2)", "r²SCAN, whole hole": -0.39, "r²SCAN, half a hole": -0.45, "LAK, whole hole": -0.39}, {"member": "cell 8, site 93, O 122 (In2Zn)", "note": "Its form lies over another that a wider search found at its site.", "r²SCAN, whole hole": -0.19, "r²SCAN, half a hole": -0.27, "LAK, whole hole": -0.18}, {"member": "cell 8, site 93, from a later search, O 117 (In3)", "note": "Its form leaves a lasting rearrangement of the film.", "r²SCAN, whole hole": -0.13, "LAK, whole hole": -0.15}]}]}